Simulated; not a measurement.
{"formula": "CaAgAuAl2", "space_group": "Imm2", "property": "plasma frequency and Fermi velocity", "method": {"name": "r²SCAN", "program": "The DFT code and BoltzTraP2 26.3.1", "known_error": "In our tests on 28 metals, its plasma frequencies missed the measured ones by 13% in the median and were mostly too high, most of all in the magnets Fe and FeSn, at 1.7 and 2.6 times the measured."}, "notes": ["BoltzTraP2 interpolated the bands from 331 irreducible k-points. The sums over the Fermi surface are at 300 K, without spin–orbit coupling. The plasma frequency is Drude's, unscreened. All electrons are taken to have one mean free path λ, which isn't calculated. Correlations that make electrons heavier are left out."], "values": {"plasma_frequency_eV": 6.21, "rms_fermi_velocity_1e5_m_per_s": 8.22, "resistivity_times_mean_free_path_1e-16_ohm_m2": 11.0, "lowest_plasma_frequency_eV": 5.46, "highest_plasma_frequency_eV": 6.78, "resistivity_times_mean_free_path_along_best_axis_1e-16_ohm_m2": 9.47, "resistivity_times_mean_free_path_along_worst_axis_1e-16_ohm_m2": 12.5}, "structure": {"cell": {"a": 4.036, "b": 4.329, "c": 11.739}, "sites": [["Ca", "2a", 0, 0, 0], ["Ag", "2b", 0, 0.5, 0.2498], ["Au", "2a", 0, 0, 0.4046], ["Al", "2a", 0, 0, 0.6168], ["Al", "2b", 0, 0.5, 0.7585]], "relaxed_in": "r²SCAN", "starting_structure": "a calculated one from the Alexandria database"}, "ground_state": {"method": "r²SCAN", "program": "dft", "energy_above_hull_meV_per_atom": 99, "magnetic_order": "none"}, "notes_on_the_results": {"notes": ["The plasma frequency is 6.78 eV along a, 6.33 along c and 5.46 along b, with a root mean square of 6.21. On their own k-mesh, these sums have 0.45 states per eV and atom at the Fermi level.", "The resistivity times λ is 9.47 × 10⁻¹⁶ Ω m² along a, 11.5 along c and 12.5 along b, with a harmonic mean of 11.0."]}, "run_times": {"this_property": ["r²SCAN single point with band energies, 3 runs (5 atoms, 480 k-points): from 17 s (bands at 130 k-points) to 30 s (bands at 331 k-points) on 4 vCPUs (AMD EPYC), summing to 70 s.", "BoltzTraP2, band interpolation and Boltzmann transport, 2 runs (5 atoms, 4 bands): 9 s (130 irreducible k-points) and 9 s (331 irreducible k-points) on 4 vCPUs (AMD EPYC).", "Together these used 5.9 vCPU-minutes."]}}